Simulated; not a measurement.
{"title": "Diffusion of Ta through ScAl, by Al vacancies", "series": ["Guests in ScAl, on the Al site", "Ta in intermetallic compounds, on a host atom's site"], "method": "Plane-wave PAW DFT in our DFT code, in a neutral periodic cell of the ideal crystal, of fixed size, at 0 K, with no zero-point energy or spin–orbit coupling. The learned potential PET-OMat-S 1.0 proposed starting structures, and gives none of the values. r²SCAN relaxed them with quicker settings: a 2×2×2 k-mesh, a smearing of 0.2 eV, coarser grids, larger cores for a host's late metals, and plane waves that fade out around 390 eV. r²SCAN's energies are single points at those structures, on a 5×5×5 mesh (interpolated from a coarser one) with that cutoff at 390 eV and a search for lower electronic and magnetic states, and are extrapolated from a smearing of 0.1 eV to none. PBEsol, RPBE and optB86b-vdW gave single points on the coarse mesh, with spin only where r²SCAN has moments and with those structures stretched to each one's own lattice, and take r²SCAN's correction for the mesh. Tantalum has 13 valence electrons.", "search": "The potential found 13 forms and tried 81 paths between them. r²SCAN then made 14 relaxations, screened the saddles that could matter by single points, and made 6 climbing-image elastic bands, from bent starts. No saddle's vibrations were calculated. The search allows one vacancy, within 6.1 Å of the guest, and at most one host atom on a wrong site, so it leaves out clusters of vacancies. This is diffusion through the perfect lattice, while in a real film grain boundaries are often much faster.", "definitions": "The migration barrier is the highest saddle of the lowest path found on which the guest can travel without end, over the defect's lowest form. The pair has to travel as a whole, so the vacancy must also get round the guest, or leave it and come back. A binding energy is positive where the two attract. The activation energies are the highest saddle over the lone guest on its site, with and without the cost of making the vacancy, and hold at low temperature while few guests are paired. But where a vacancy costs less than the binding energy, most guests on these sites are paired in equilibrium, so the one with equilibrium vacancies counts from the pair, and equals the migration barrier. Clusters aren't allowed for. A guest that prefers another sort of site has to pay that difference too. A removed host atom goes to a reservoir at either of two limits. Each is where the host meets that pure element (hexagonal close-packed Sc; face-centred cubic Al) or, if that comes first, where the other element's vacancies cost nothing. Each method has its own limits, which are named as in r²SCAN. These are outer bounds, which ignore antisites, the host's other compounds and any that the guest would form. A relaxation volume is by how much the defect would swell a free crystal, and directions are on the conventional cell's three axes.", "known_errors": "Against measurements, the main method's activation energies with equilibrium vacancies, taken at a pure element's chemical potential or midway between the two and not at these records' narrower limits, were 51% off on average (2.25 eV, and at worst 101% too high, for Mo in MoSi₂) for 10 cases in TiC, ZrC, NbC, NiAl, MoSi₂, TiSi₂, CoSi₂ and TiN, and 9 were too high. That misses our mark for the values. The other functionals erred alike. The cell's size and the search's limits explain a part. The rest, which wasn't tested, is probably that real samples are off stoichiometry, and diffuse by clusters of defects or along boundaries. So diffusion in a real film may be many decades faster. The barrier wasn't checked apart from the other terms. In tests, a final mesh 1.6 times as dense moved 9 barriers by 0.01 eV on average (0.4% of their size, and 0.03 eV at most), and 21 vacancies' formation energies by 0.03 eV on average (1.4% of their size, and 0.13 eV at most). Cells of twice the size moved 14 barriers by 0.09 eV on average (3.0% of their size, and 0.39 eV at most), and 12 vacancies' formation energies by 0.07 eV on average (2.3% of their size, and 0.29 eV at most). VASP in our DFT code's place moved 7 barriers by 0.01 eV on average (0.3% of their size, and 0.02 eV at most), and 4 vacancies' formation energies by 0.01 eV on average (0.3% of their size, and 0.02 eV at most). The search can miss a lower path or form. Of 53 routes that a test searched again, twice as hard and with other potentials, 4 ended with a saddle or a resting form over 0.1 eV lower, and 2 with one that much higher, by up to 23% of the barrier. Binding energies are less sure in proportion. The denser mesh moved 7 of them by 0.03 eV on average (9% of their size, and 0.06 eV at most), and the larger cells moved 10 by 0.04 eV (10%, and 0.14 eV at most).", "doubts": ["Some of these results are doubtful; see the notes after them."], "host": {"name": "ScAl", "structure": "CsCl type", "space_group": "Pm-3m (221)", "r²SCAN lattice constants, Å": [3.371, 3.371, 3.371], "r²SCAN bulk modulus, GPa": 81, "supercell": "108 sites, at least 14.3 Å from their images", "formation energy, eV per atom": {"r²SCAN": -0.49, "PBEsol": -0.47, "RPBE": -0.43, "optB86b-vdW": -0.48}, "r²SCAN mean Bader charges, e": {"Sc": 1.28, "Al": -1.28}, "r²SCAN chemical potentials, in eV from the pure elements'": {"Sc-rich": {"Sc": 0.0, "Al": -0.98}, "Al-rich": {"Sc": -0.98, "Al": 0.0}}}, "values": {"migration barrier, eV": {"r²SCAN": 2.9, "PBEsol": 2.73, "RPBE": 2.55, "optB86b-vdW": 2.68}, "vacancy's formation energy, eV": {"against pure Al": {"r²SCAN": 1.44, "PBEsol": 1.51, "RPBE": 1.24, "optB86b-vdW": 1.44}, "Sc-rich": {"r²SCAN": 0.45, "PBEsol": 0.58, "RPBE": 0.38, "optB86b-vdW": 0.49}, "Al-rich": {"r²SCAN": 1.44, "PBEsol": 1.51, "RPBE": 1.24, "optB86b-vdW": 1.44}}, "activation energy with equilibrium vacancies, eV": {"Sc-rich": {"r²SCAN": 3.5, "PBEsol": 3.45, "RPBE": 3.05, "optB86b-vdW": 3.31}, "Al-rich": {"r²SCAN": 4.49, "PBEsol": 4.38, "RPBE": 3.92, "optB86b-vdW": 4.26}}, "binding energy of the lowest pair, eV": {"r²SCAN": -0.14, "PBEsol": -0.14, "RPBE": -0.12, "optB86b-vdW": -0.14}, "activation energy at a fixed concentration of vacancies, eV": {"r²SCAN": 3.05, "PBEsol": 2.87, "RPBE": 2.67, "optB86b-vdW": 2.82}, "r²SCAN binding energy of a pair 5.84 Å apart, eV": -0.14, "the path's highest hop that moves the guest": {"in which": "the guest moves 2.83 Å", "its top over the lowest pair, eV": {"r²SCAN": 2.36, "PBEsol": 2.2, "RPBE": 2.1, "optB86b-vdW": 2.14}}, "directions": "That barrier is for travel in all three dimensions.", "agreement": "r²SCAN, PBEsol, RPBE and optB86b-vdW put the migration barrier from 2.55 to 2.90 eV, a spread of 12% of r²SCAN's value."}, "rates": {"about": "Each is log₁₀ of a rate in s⁻¹, as ν exp(−E/kT) with that functional's energy. ν is 6.6 THz, the frequency in a sine-shaped well of the limiting hop's r²SCAN height, length and mass. That leaves out the entropy and the number of equivalent hops, which can add two or more decades, and an error of 0.1 eV is 0.75 decades at 400 °C.", "one pair's passages over the highest saddle": {"100 °C": {"r²SCAN": -26.4, "PBEsol": -24.0, "RPBE": -21.6, "optB86b-vdW": -23.4}, "400 °C": {"r²SCAN": -8.9, "PBEsol": -7.6, "RPBE": -6.3, "optB86b-vdW": -7.2}, "800 °C": {"r²SCAN": -0.8, "PBEsol": 0.0, "RPBE": 0.8, "optB86b-vdW": 0.2}}}, "the lowest form, in r²SCAN": {"form": "The guest is on a site of Al, 0.0 Å from its centre. Empty site: Al (5.8 Å from the guest).", "guest's nearest atoms' distances, Å": {"Sc": [2.93, 2.93, 2.93, 2.94, 2.94, 2.94, 2.95, 3.05], "Al": [3.23, 3.23, 3.24, 3.24, 3.24, 3.24]}, "guest's Bader charge, e": -1.28, "guest's Bader volume, Å³": 27.9, "guest's moment, μB": 0.0, "relaxation volume, Å³": 2.5, "atoms around the guest (x y z from it, Å)": "Sc 1.69 -1.69 -1.69; Sc 1.69 1.69 1.69; Sc -1.70 -1.69 1.69; Sc 1.70 1.69 -1.69; Sc -1.69 1.69 1.70; Sc -1.70 -1.70 -1.69; Sc -1.71 1.71 -1.70; Sc 1.76 -1.76 1.76; Al 0.00 0.00 -3.23; Al 0.02 -3.23 0.02; Al 0.00 3.24 0.00; Al -3.24 0.00 0.00; Al 0.02 -0.02 3.24; Al 3.24 -0.02 0.02"}, "the highest saddle, in r²SCAN": {"on a hop in which": "an atom of Al moves 3.41 Å", "that atom's nearest atoms' distances, Å": {"Sc": [2.63, 2.64, 2.71, 2.71], "Al": [3.38]}, "guest's nearest atoms' distances, Å": {"Sc": [2.88, 2.88, 2.96, 2.96, 2.96, 2.96, 3.0, 3.0], "Al": [2.97, 3.11, 3.24, 3.34, 3.34, 3.62]}, "guest's Bader charge, e": -1.39, "guest's Bader volume, Å³": 28.9, "guest's moment, μB": 0.0, "relaxation volume, Å³": 13.4, "atoms around the guest (x y z from it, Å)": "Sc -1.61 -1.78 1.59; Sc -1.61 1.79 1.59; Sc 1.98 -1.59 -1.51; Sc 1.97 1.60 -1.52; Sc -1.64 1.62 -1.86; Sc -1.65 -1.61 -1.86; Al 0.11 0.00 2.97; Sc 1.55 2.03 1.58; Sc 1.54 -2.03 1.58; Al -3.11 0.01 -0.04; Al 0.29 -0.01 -3.22; Al -0.02 -3.32 -0.31; Al -0.02 3.33 -0.31"}, "path": {"about": "Energies here are r²SCAN's with the quicker settings, over form A, which is the lowest with the final ones. These hops can be repeated without end, and each round advances the guest by 1.95 Å along [1 -1 -1] on average.", "forms": {"A": {"energy, eV": 0.0, "form": "The guest is on a site of Al, 0.0 Å from its centre. Empty site: Al (5.8 Å from the guest)."}, "B": {"energy, eV": 0.03, "form": "The guest is on a site of Al, 0.01 Å from its centre. Empty site: Al (4.8 Å from the guest)."}, "C": {"energy, eV": 0.33, "form": "The guest is on a site of Al, 0.14 Å from its centre. Empty site: Al (3.5 Å from the guest)."}, "D": {"energy, eV": 0.71, "form": "The guest is on a site of Al, 0.02 Å from its centre. Empty or shared sites: Sc (2.9 Å from the guest), Al (3.4 Å from the guest), Al (3.4 Å from the guest). An atom of Sc (3.0 Å from the guest) stands on a site of Al. An atom of Al (2.9 Å from the guest) lies off the sites, 2.79 Å from an atom of Sc. An atom of Al (2.9 Å from the guest) lies off the sites, 2.79 Å from an atom of Sc."}, "E": {"energy, eV": 1.53, "form": "The guest is on a site of Sc, 0.13 Å from its centre. Empty or shared site: Al (2.8 Å from the guest). An atom of Sc (2.9 Å from the guest) stands on a site of Al."}}, "hops": [{"from": "A", "to": "B", "in which": "an atom of Al moves 3.39 Å", "top, eV": 2.7}, {"from": "B", "to": "C", "in which": "an atom of Al moves 3.41 Å", "top, eV": 2.86}, {"from": "C", "to": "D", "in which": "an atom of Sc moves 2.14 Å", "top, eV": 0.97}, {"from": "D", "to": "E", "in which": "the guest moves 2.83 Å", "top, eV": 2.29}, {"from": "E", "to": "E", "in which": "an atom of Sc moves 3.56 Å", "top, eV": 2.68}, {"from": "E", "to": "D", "in which": "the guest moves 2.83 Å", "top, eV": 2.29}, {"from": "D", "to": "C", "in which": "an atom of Sc moves 2.14 Å", "top, eV": 0.97}, {"from": "C", "to": "B", "in which": "an atom of Al moves 3.41 Å", "top, eV": 2.86}, {"from": "B", "to": "A", "in which": "an atom of Al moves 3.39 Å", "top, eV": 2.7}]}, "notes_on_the_results": {"doubts": ["With the highest saddle the whole cell distorts (its far half by 0.12 Å), so that energy may depend much on the cell's size.", "A host atom's hop limits the path, and atoms can take wrong sites well under its top. Cycles with two host atoms on wrong sites weren't tried, so the barrier is an upper bound."]}, "run_times": ["r²SCAN relaxation of the perfect supercell, in our DFT code (108 atoms): 83 s on 16 vCPUs (AMD EPYC).", "r²SCAN single points at the full cutoff, on the fine mesh with a search for lower electronic states, and on the coarse mesh, in our DFT code, 9 runs (107 to 108 atoms): 24 to 38 s each on one H100.", "single points in PBEsol, RPBE, optB86b-vdW, in our DFT code, 4 runs (107 to 108 atoms): 9 to 47 s each on one H100.", "relaxations of a reference crystal or molecule in each functional, in our DFT code, 8 runs (1 to 2 atoms): 5 to 22 s each on 8 vCPUs (AMD EPYC, Intel Xeon).", "a search for forms and paths with the learned potential PET-OMat-S 1.0, which only proposes structures (107 atoms): 516 s on 8 vCPUs (Intel Xeon).", "a stretch of the search for the lowest path, which is many r²SCAN relaxations and elastic bands, in our DFT code (107 atoms): 488 s on one H100.", "a search for single sites' forms with the learned potential PET-OMat-S 1.0, which only proposes structures, 2 runs (107 to 108 atoms): 34 to 127 s each on 4 vCPUs (AMD EPYC, Intel Xeon).", "r²SCAN relaxations of one site, in our DFT code, 2 runs (107 to 108 atoms): 117 to 199 s each on 8 vCPUs (AMD EPYC, Intel Xeon)."]}